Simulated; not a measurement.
{"formula": "CuInHfSe2S", "space_group": "Cmcm", "property": "large polarons", "method": {"name": "r²SCAN, by Fröhlich's model and Feynman's solution of it, from the band masses, the Born charges and the vibrations at Γ", "program": "dft", "known_error": "In our tests on six simple semiconductors and halides, the electrons' coupling lay within 20% of the value that follows from measurements in five (listed by Devreese, arXiv:cond-mat/0004497) and was half of it in CuCl (whose measured phonon we took from memory), and holes, edges of d or f bands and compounds of Pb, Bi or Po weren't tested."}, "notes": ["Spin–orbit coupling is left out. Where an edge is made of the levels of In or Hf or Se, other than s levels, it can change that carrier's mass severalfold, and the other values change with the mass.", "Masses are in electron masses, at the polar phonons' energy from each band edge, and α is the Fröhlich coupling. The model leaves out short-range forces, which can trap a carrier whatever its α.", "Here k is in the reciprocal vectors of the cell that is given.", "The remaining notes are on the crystal's structure and ground state.", "r²SCAN puts Cu's and Ag's filled d levels too high, so such a compound's gap is typically 0.6 to 1.1 eV too narrow, and can close."], "caution": "Some of these results are doubtful; see the notes after them.", "structure": {"cell": {"a": 3.787, "b": 14.353, "c": 9.839}, "sites": [["Cu", "4c", 0, 0.4644, 0.25], ["In", "4c", 0, 0.7316, 0.25], ["Hf", "4a", 0, 0, 0], ["Se", "8f", 0, 0.3706, 0.0474], ["S", "4c", 0, 0.0574, 0.25]], "relaxed_in": "r²SCAN", "starting_structure": "a calculated one from the Open Quantum Materials Database"}, "values": {"electron_frohlich_coupling": 1.27, "electron_polaron_binding_meV": 24, "electron_polaron_mass_m_e": 0.57, "hole_frohlich_coupling": 1.05, "hole_polaron_binding_meV": 20, "hole_polaron_mass_m_e": 0.38, "mean_longitudinal_polar_phonon_meV": 19}, "ground_state": {"method": "r²SCAN", "program": "dft", "energy_above_hull_meV_per_atom": 71, "magnetic_order": "none"}, "notes_on_the_results": {"notes": ["ε∞ is 11.95 and ε₀ is 52.9, and 1/ε∞ − 1/ε₀, as a mean over directions, is 0.0647. The longitudinal polar modes that screen most lie between 10 and 34 meV. One mean stands for them only roughly.", "Electrons, at Γ: the conductivity mass is 0.44, and α uses ⟨√m⟩² = 0.49. Summed over the polar modes, α is 1.27, and with a mean phonon of 18 meV the length √(ħ/2mω) is 20.5 Å. The polaron is bound by 24.0 meV, and its mass is 0.57. With the band's anisotropy, the coupling is taken to add to the polaron's mass as α = 1.44 would in a round band. By direction and band, the masses run from about 0.25 to 1.0 or more, so one mass stands for them only roughly. Another valley at the zone-boundary point k = (0, 1, 0), 0.08 eV further from the gap, is left out.", "Holes, at Γ: the conductivity mass is 0.30, and α uses ⟨√m⟩² = 0.34. Summed over the polar modes, α is 1.05, and with a mean phonon of 19 meV the length √(ħ/2mω) is 24.5 Å. The polaron is bound by 19.9 meV, and its mass is 0.38. With the band's anisotropy, the coupling is taken to add to the polaron's mass as α = 1.21 would in a round band. By direction and band, the masses run from about 0.17 to 0.78 or more, so one mass stands for them only roughly. Another valley at a point near k = (0.07, 1, 0), 0.08 eV further from the gap, is left out.", "With so narrow a calculated gap, ε∞ and a light band's mass can be far off, and the polarons' values with them."]}, "run_times": {"this_property": ["r²SCAN DFPT Γ-point phonons, permittivity and Born charges with their ground state (12 atoms, 144 k-points, 1,152-point k-mesh for the density and further k-points of its own for the field's response): 4.9 min on 16 vCPUs (Intel Xeon).", "r²SCAN DFPT Γ-point phonons with their ground state (12 atoms, 648 k-points): 6.5 min on 16 vCPUs (Intel Xeon).", "r²SCAN single point with band energies (12 atoms, 96 k-points, bands at 56 k-points): 13 s on 16 vCPUs (Intel Xeon).", "r²SCAN single point with band energies, 5 runs (12 atoms, 96 k-points): from 19 s (bands at 11 k-points) to 28 s (bands at 14 k-points) on 4 vCPUs (Intel Xeon), summing to 2.0 min.", "Together these used 3.2 vCPU-hours."]}}